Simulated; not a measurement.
{"formula": "Gd3ReO7", "space_group": "Cmcm", "property": "electric field gradients and quadrupole couplings", "method": {"name": "r²SCAN", "program": "dft", "known_error": "In our tests on 74 crystals, none a known magnet or with a U, 83 quadrupole couplings lay typically 10% from the measured ones, but small ones can be far off, and in four salts with nearly degenerate d orbitals Fe's Mössbauer splittings were mostly 1.6 to 3 times too large."}, "notes": ["The gradients are for atoms at rest. Vzz is the tensor's principal value of largest size. A coupling is the size of eQVzz/h, for the isotope's tabulated quadrupole moment Q (Stone, IAEA, INDC(NDS)-0833, 2021). A site's number counts its element's sites in the structure's order. The gradients are calculated with harder PAW data than usual, which can change the gradients at elements other than Re by about a tenth.", "Spin–orbit coupling is left out, which can move the gradients at and beside Gd and Re. In our tests it moved some heavy elements' by next to nothing, and Bi's in Bi₂Se₃ by over half.", "The gradient at Gd1 and Gd2 is less sure than the known error says: in our tests on three metals, Gd's was 0.4 to 1.6 times the measured one.", "The gradients are those of the magnetic state, whose order, uneven filling of the orbitals or slight distortion can give a site a gradient or an asymmetry that the structure's symmetry forbids. Where it makes a site's atoms differ, the largest is given. An NQR line leaves out the hyperfine field of that order, which would split it.", "The remaining notes are on the crystal's structure and ground state.", "The magnetic orders were compared without spin–orbit coupling, which is strong on Re, and can change which is lowest.", "r²SCAN can choose the wrong magnetic order, or give one to a crystal that really has none."], "caution": "Some of these results are doubtful; see the notes after them.", "structure": {"cell": {"a": 10.603, "b": 7.307, "c": 7.51}, "sites": [["Gd", "4a", 0, 0, 0], ["Gd", "8g", 0.2237, 0.2976, 0.25], ["Re", "4b", 0, 0.5, 0], ["O", "4c", 0, 0.4163, 0.25], ["O", "8g", 0.1318, 0.0223, 0.25], ["O", "16h", 0.1276, 0.3118, 0.5376]], "relaxed_in": "r²SCAN", "starting_structure": "a measured one from the Crystallography Open Database"}, "values": {"sites": {"Gd1": {"Vzz_1e21_V_per_m2": 27.5, "asymmetry": 0.93, "isotope": "155Gd", "quadrupole_coupling_size_MHz": 843, "highest_NQR_line_MHz": 478}, "Gd2": {"Vzz_1e21_V_per_m2": -22.2, "asymmetry": 0.89, "isotope": "155Gd", "quadrupole_coupling_size_MHz": 681, "highest_NQR_line_MHz": 383}, "Re": {"Vzz_1e21_V_per_m2": -21.1, "asymmetry": 0.39, "Vzz_axis": "towards a neighbouring O", "isotope": "187Re", "quadrupole_coupling_size_MHz": 992, "highest_NQR_line_MHz": 290}, "O1": {"Vzz_1e21_V_per_m2": 5.7, "asymmetry": 0.48, "isotope": "17O", "quadrupole_coupling_size_MHz": 3.53, "highest_NQR_line_MHz": 1.02}, "O2": {"Vzz_1e21_V_per_m2": 1.46, "asymmetry": 1.0, "isotope": "17O", "quadrupole_coupling_size_MHz": 0.904, "highest_NQR_line_MHz": 0.239}, "O3": {"Vzz_1e21_V_per_m2": -3.7, "asymmetry": 0.57, "isotope": "17O", "quadrupole_coupling_size_MHz": 2.29, "highest_NQR_line_MHz": 0.65}}}, "ground_state": {"method": "r²SCAN", "program": "dft", "energy_above_hull_meV_per_atom": 30, "magnetic_order": "antiferromagnetic", "kind_of_order_is_decided_in_this_method": false}, "notes_on_the_results": {"notes": ["By Löwdin's projections, Re's d orbitals hold 4.79 electrons, and dxy + dx²−y² − (dxz + dyz)/2 − dz² is −0.44, with z along the axis of Vzz. These counts move charge from anions to cations, so they compare only between sites with like neighbours, and to about 0.03 electron. A positive imbalance makes Vzz more positive, but uneven p orbitals, which aren't counted, often outweigh it.", "Where the asymmetry is near 1, Vzz's sign and axis say little.", "The remaining notes are on the crystal's structure and ground state.", "The magnetic order is undecided, since the lowest states are too close to rank with confidence.", "The gap depends on the order: in r²SCAN and on the same k-points, another state, with a net moment of 7.0 μB per formula unit, has a gap that is 0.06 eV narrower.", "Without a U, the gap in r²SCAN of a compound with moments on an open d shell can be several times too narrow."]}, "run_times": {"this_property": ["r²SCAN single point with electric field gradients (22 atoms, 300 k-points, spin-polarised, 800 eV cutoff): 8.3 min on 16 vCPUs (AMD EPYC).", "r²SCAN single point (22 atoms, 300 k-points, spin-polarised): 4.3 min on 16 vCPUs (AMD EPYC).", "Together these used 3.4 vCPU-hours."]}}